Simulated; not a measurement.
{"formula": "Ti10Ga6C", "space_group": "P-31m", "property": "vacancy", "of": {"defect": "Ga vacancy", "charge": 0}, "method": {"name": "r²SCAN supercell, relaxed in a fixed cell", "program": "dft", "known_error": "In 25 pure metals the vacancy's energy was 0.3 eV from the measured one on average and up to 1.1 eV off; no alloy or metallic compound was checked, and of magnetic compounds only two oxides, whose O vacancies were 0.3 and 0.9 eV too high."}, "notes": ["It is in an antiferromagnetic supercell of 51 atoms that repeats every 9.3 Å.", "In the compound the chemical potential of Ga is at most its element's, and wherever it is lower, the vacancy costs less by as much.", "The remaining notes are on the crystal's structure and ground state.", "r²SCAN can give a metal moments that are too large, or that the real one lacks, and can choose the wrong order."], "structure": {"cell": {"a": 7.579, "c": 5.313}, "sites": [["Ti", "2c", "1/3", "2/3", 0], ["Ti", "2d", "1/3", "2/3", 0.5], ["Ti", "6k", 0.2311, 0, 0.2378], ["Ga", "6k", 0.399, 0, 0.7448], ["C", "1a", 0, 0, 0]], "relaxed_in": "r²SCAN", "starting_structure": "a guess, made by putting other elements into another crystal's structure, and relaxing or resizing it with learned potentials"}, "values": {"formation_energy_with_its_atom_put_in_its_element_eV": 3.08, "the_same_with_no_atom_moved_eV": 3.25, "element_as": "α-Ga (space group Cmce)", "change_of_net_moment_muB": 0.0}, "ground_state": {"method": "r²SCAN", "program": "dft", "energy_above_hull_meV_per_atom": 0, "magnetic_order": "antiferromagnetic"}, "notes_on_the_results": {"notes": ["Relaxing moves the nearest atoms: 9 Ti by between 0.19 Å inwards and 0.05 Å outwards; 2 Ga by 0.04 Å outwards on average.", "A learned potential (PET-OMat) gave DFT its first guess, and found no other low minimum by pushing the atoms around this vacancy."]}, "run_times": {"this_property": ["The learned potential PET-OMat, relaxations of a supercell with a vacancy (50 atoms, 1 defect position): 26 s on 16 vCPUs (AMD EPYC).", "r²SCAN relaxation in a fixed cell, 2 runs (3×3×3 k-mesh, spin-polarised, 5 steps): 2.7 min (51 atoms) and 3.2 min (50 atoms) on 16 vCPUs (AMD EPYC).", "r²SCAN single point, 3 runs (spin-polarised): from 47 s (17 atoms, 588 k-points) to 10 min (50 atoms, 196 k-points) on 16 vCPUs (AMD EPYC), summing to 13 min.", "r²SCAN single point (17 atoms, 81 k-points, spin-polarised): 49 s on 4 vCPUs (AMD EPYC).", "Together these used 5.3 vCPU-hours.", "Its runs, timed or not, include those on the perfect crystal, but not any shared ones behind its element's energy."]}}